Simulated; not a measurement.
{"material": "amorphous SiO₂/largely crystalline HfO₂ with an oxide layer of Ge", "family": "dipole layers between amorphous silica and largely crystalline hafnia", "design": {"dopant": "Ge", "codopant": null, "share": 50}, "added_cations_1e14_per_cm2": {"Ge": 7.26}, "method": "Learned potentials made this structure. NEP89 quenched the two films, and PET-MAD relaxed them, and then, with every mass set to 25 u, melted the middle of the stack at 5000 K, held it at 3200 K for 4.5 ps, cooled it to 1400 K in 9 ps and then to 100 K, and relaxed it. r²SCAN at 500 eV (PAW, Γ point, dipole correction) then relaxed it for up to 12 steps, towards 0.12 eV/Å. Atoms tagged 0 stayed where the potentials put them, and those tagged 2 moved as one body. The undoped stacks' and crystalline oxides' values were calculated beforehand in the DFT code, with the same PAW files. A threshold shift is the vacuum step of a blank, which is the same stack with a layer of HfO₂, less this stack's.", "check_against_measurements": "This method missed its check: for six elements, differences between mean shifts were 0.32 V off, where 0.25 was allowed and predicting no change gives 0.44. That supports a large change's direction, and not its size. The other quantities are unchecked. No measured shift was compared for Ge.", "limits": "There is no silicon channel, gate metal or fixed charge, and the layer was put at the interface by hand. The potentials have no explicit long-range electrostatics. PET-MAD's energies favour large dipoles more than r²SCAN's do, so it probably exaggerates differences between layers. The slab's free faces can set its gap. The melt's height is fixed by an assumed volume for each oxide, which the added thickness mostly repeats.", "note": "This is one small glass. Its step scatters from glass to glass by 0.6 to 1.2 V, depending on the layer, so only the mean of many is a prediction. A state's shares are as the DFT code divides it among the atoms, and another division would give other shares.", "zero_of_the_shifts": "The blank only adds HfO₂ to HfO₂, which should shift nothing, yet its vacuum step lies 0.26 ± 0.05 V from that of the stack with no layer, for an unknown cause. So the zero of these shifts is unsure by about that much, and those from the blank were mostly more negative than the measured ones.", "threshold_shift_of_all_cells_V": {"mean": 0.011, "standard_error": 0.078, "cells": 122, "mean_from_the_stack_with_no_layer": 0.277}, "r2SCAN": {"vacuum_step_hafnia_less_silica_eV": -0.168, "slab_gap_eV": 3.282, "highest_filled_state_shares": {"O": 0.96, "Si": 0.0, "Hf": 0.04, "Ge": 0.0}, "lowest_empty_state_shares": {"O": 0.62, "Si": 0.05, "Hf": 0.06, "Ge": 0.27}, "threshold_shift_V": -1.509, "largest_force_left_eV_per_angstrom": 0.078, "dopants": {"Ge": {"effective_coordination_number": 3.92, "oxygen_bond_angstrom": 1.754, "share_of_its_oxygens_on_Si": 0.19, "share_of_its_oxygens_on_Hf": 0.67}}, "Si_O_Si_bridges": 45, "oxygens_on_one_Si": 6, "O_O_bonds": 0}, "structure_from_the_learned_potentials": {"cell_angstrom": [10.5, 10.5, 29.0], "elements": "O O O O Si O O Si Si Si O O Si O O O O Si Si O O O O O Si Si O Si O O O O O Si Si Si O Si Si Si Si O O O O O O Si O O O O O O O O O O Si Si Si O O Si O O Si O O O Si O O O Hf O O Hf O O O Hf O O Hf O Hf Hf O O O O Hf Hf Hf O O O Hf Hf O O O O O O O Hf Hf Hf Hf O O Hf Hf O O O O Hf O O Hf Hf O Hf O Hf O O O Hf O O O O O O Hf O O O O O Ge O O O O Ge Ge O Ge O Ge O Ge O O Ge O O O O O Ge O O", "tags": "010010111110011101101110100110101000000001110010011010100001000001101110212112121222212221121112211222222211111112221111121121121212121222221211111111111111111111111111", "positions_angstrom": [[6.782, 2.084, 7.426], [10.078, 8.239, 10.405], [2.41, 1.189, 8.224], [6.141, 0.869, 5.187], [0.876, 5.787, 12.294], [6.708, 7.78, 6.455], [8.954, 8.748, 16.496], [0.001, 1.938, 10.833], [10.251, 4.976, 9.723], [6.392, 8.544, 11.827], [2.448, 3.113, 12.203], [4.824, 8.987, 5.308], [7.979, 6.825, 6.873], [4.888, 2.153, 11.868], [5.095, 5.855, 9.829], [0.956, 5.558, 10.679], [10.348, 5.186, 8.109], [2.443, 0.395, 9.621], [8.731, 7.457, 9.834], [9.706, 1.882, 7.829], [1.392, 1.222, 10.51], [9.745, 9.696, 12.497], [8.941, 5.859, 10.139], [5.014, 4.557, 7.624], [5.204, 0.829, 10.981], [10.426, 5.354, 6.493], [1.465, 5.712, 6.041], [1.203, 3.067, 13.236], [2.092, 9.358, 9.278], [2.702, 5.34, 8.319], [10.214, 3.414, 10.238], [10.083, 3.88, 5.937], [0.09, 1.931, 12.544], [9.359, 0.531, 8.663], [7.016, 2.098, 5.814], [4.957, 0.007, 5.915], [5.346, 5.989, 5.365], [6.513, 0.741, 8.284], [1.21, 9.049, 7.947], [5.143, 7.518, 5.975], [9.977, 2.309, 6.283], [7.486, 8.115, 10.693], [1.719, 8.784, 12.37], [0.397, 4.458, 13.092], [9.336, 6.486, 5.998], [7.905, 10.429, 8.302], [3.809, 0.313, 10.41], [2.366, 6.455, 7.192], [0.948, 1.643, 5.948], [5.899, 10.079, 11.716], [6.14, 1.248, 9.749], [7.331, 5.355, 7.062], [2.351, 6.207, 12.835], [8.602, 1.874, 5.474], [3.777, 3.606, 9.9], [1.222, 7.476, 7.737], [6.362, 3.542, 5.414], [3.753, 7.246, 6.838], [2.174, 0.802, 6.628], [5.386, 5.939, 11.434], [5.979, 4.816, 6.343], [10.334, 9.829, 8.222], [5.356, 10.391, 7.513], [4.13, 4.898, 8.94], [1.809, 9.721, 6.6], [4.462, 4.786, 12.102], [3.888, 3.399, 11.517], [3.577, 0.885, 5.807], [9.367, 0.957, 10.235], [5.11, 7.525, 11.718], [0.127, 8.471, 11.95], [8.545, 7.534, 8.193], [7.491, 5.608, 21.987], [7.431, 7.664, 18.365], [2.24, 6.727, 22.283], [1.418, 10.111, 17.425], [0.372, 4.553, 19.402], [9.242, 1.476, 22.284], [9.113, 6.45, 20.137], [7.489, 8.134, 21.794], [9.999, 8.84, 18.979], [3.99, 4.144, 23.383], [3.981, 2.887, 21.8], [5.74, 8.1, 23.746], [2.239, 1.478, 22.285], [5.67, 5.294, 14.562], [5.742, 6.726, 22.278], [3.989, 9.393, 23.381], [2.242, 5.293, 23.813], [10.073, 6.598, 17.329], [9.472, 0.951, 20.22], [0.487, 8.134, 21.797], [7.253, 5.991, 19.529], [0.721, 10.465, 19.464], [3.468, 8.153, 19.344], [5.743, 5.292, 23.807], [0.488, 2.884, 21.802], [5.509, 6.785, 20.2], [4.655, 0.42, 17.046], [5.741, 1.476, 22.283], [9.241, 2.848, 23.755], [2.237, 8.1, 23.753], [5.74, 0.04, 23.81], [2.241, 0.042, 23.811], [3.989, 0.361, 21.991], [7.489, 2.884, 21.799], [7.665, 3.434, 13.515], [4.614, 6.041, 16.059], [6.386, 3.309, 17.73], [8.174, 6.727, 16.429], [2.847, 3.578, 16.388], [7.32, 5.294, 17.55], [5.374, 1.725, 18.284], [0.49, 9.389, 23.382], [7.491, 9.388, 23.38], [9.241, 0.039, 23.811], [5.921, 4.334, 19.542], [7.517, 0.011, 18.436], [8.129, 2.986, 18.69], [0.865, 1.228, 16.27], [4.235, 6.354, 18.104], [7.491, 0.359, 21.993], [4.122, 5.156, 19.721], [0.608, 8.396, 16.666], [9.239, 8.097, 23.749], [0.424, 6.504, 19.236], [8.354, 5.923, 14.664], [7.492, 4.142, 23.38], [2.819, 5.366, 15.628], [9.239, 5.291, 23.809], [1.813, 7.633, 18.107], [0.491, 4.141, 23.386], [2.271, 9.496, 20.091], [5.739, 2.852, 23.751], [6.88, 5.639, 12.032], [0.491, 0.358, 21.992], [0.492, 5.606, 21.993], [2.239, 2.851, 23.756], [9.242, 6.725, 22.28], [3.982, 8.136, 21.797], [9.994, 0.973, 17.775], [3.989, 5.61, 21.992], [6.22, 7.544, 15.963], [9.715, 1.973, 15.042], [8.435, 9.056, 18.201], [4.779, 4.077, 16.7], [10.349, 7.006, 12.634], [1.036, 3.07, 17.258], [6.848, 8.422, 13.397], [8.612, 1.381, 18.784], [7.962, 2.196, 14.698], [0.397, 10.248, 14.934], [1.378, 3.245, 19.017], [1.735, 1.729, 19.77], [2.453, 7.745, 13.652], [2.406, 6.417, 20.175], [5.705, 8.657, 14.705], [7.996, 0.675, 13.783], [6.985, 2.288, 16.09], [9.738, 0.399, 13.776], [4.076, 7.84, 14.45], [3.048, 1.456, 16.458], [1.721, 2.682, 14.707], [1.47, 7.786, 15.066], [2.987, 3.895, 18.595], [7.148, 5.1, 13.695], [4.377, 9.324, 18.076], [5.452, 10.23, 15.335]]}, "structure_after_r2SCAN": {"cell_angstrom": [10.5, 10.5, 29.0], "elements": "O O O O Si O O Si Si Si O O Si O O O O Si Si O O O O O Si Si O Si O O O O O Si Si Si O Si Si Si Si O O O O O O Si O O O O O O O O O O Si Si Si O O Si O O Si O O O Si O O O Hf O O Hf O O O Hf O O Hf O Hf Hf O O O O Hf Hf Hf O O O Hf Hf O O O O O O O Hf Hf Hf Hf O O Hf Hf O O O O Hf O O Hf Hf O Hf O Hf O O O Hf O O O O O O Hf O O O O O Ge O O O O Ge Ge O Ge O Ge O Ge O O Ge O O O O O Ge O O", "tags": "010010111110011101101110100110101000000001110010011010100001000001101110212112121222212221121112211222222211111112221111121121121212121222221211111111111111111111111111", "positions_angstrom": [[6.782, 2.084, 7.426], [9.979, 8.343, 10.393], [2.41, 1.189, 8.224], [6.141, 0.869, 5.187], [0.841, 5.912, 12.232], [6.708, 7.78, 6.455], [8.684, 8.957, 16.224], [-0.06, 1.985, 10.804], [10.213, 5.019, 9.715], [6.322, 8.595, 11.789], [2.409, 3.133, 12.148], [4.824, 8.987, 5.308], [7.979, 6.825, 6.873], [4.886, 2.219, 11.871], [5.045, 5.912, 9.798], [0.922, 5.635, 10.626], [10.348, 5.186, 8.109], [2.402, 0.41, 9.629], [8.676, 7.496, 9.835], [9.706, 1.882, 7.829], [1.307, 1.224, 10.466], [9.538, 9.759, 12.519], [8.906, 5.902, 10.139], [5.014, 4.557, 7.624], [5.168, 0.895, 10.974], [10.426, 5.354, 6.493], [1.465, 5.712, 6.041], [1.127, 3.143, 13.141], [2.096, 9.363, 9.275], [2.702, 5.34, 8.319], [10.175, 3.458, 10.202], [10.083, 3.88, 5.937], [0.016, 2.035, 12.478], [9.359, 0.531, 8.663], [7.016, 2.098, 5.814], [4.957, 0.007, 5.915], [5.346, 5.989, 5.365], [6.513, 0.741, 8.284], [1.21, 9.049, 7.947], [5.143, 7.518, 5.975], [9.977, 2.309, 6.283], [7.405, 8.149, 10.65], [1.558, 8.983, 12.33], [0.397, 4.574, 13.024], [9.336, 6.486, 5.998], [7.905, 10.429, 8.302], [3.747, 0.397, 10.452], [2.366, 6.455, 7.192], [0.948, 1.643, 5.948], [5.844, 10.132, 11.687], [6.098, 1.274, 9.727], [7.331, 5.355, 7.062], [2.303, 6.42, 12.708], [8.602, 1.874, 5.474], [3.792, 3.604, 9.884], [1.222, 7.476, 7.737], [6.362, 3.542, 5.414], [3.753, 7.246, 6.838], [2.174, 0.802, 6.628], [5.3, 6.013, 11.405], [5.979, 4.816, 6.343], [10.334, 9.829, 8.222], [5.356, 10.391, 7.513], [4.13, 4.898, 8.94], [1.809, 9.721, 6.6], [4.376, 4.857, 12.068], [3.86, 3.44, 11.507], [3.577, 0.885, 5.807], [9.307, 0.992, 10.222], [5.026, 7.598, 11.668], [-0.009, 8.591, 11.942], [8.545, 7.534, 8.193], [7.095, 5.927, 21.786], [7.128, 7.997, 18.179], [1.844, 7.046, 22.083], [1.199, 10.335, 17.339], [0.08, 4.846, 19.175], [8.846, 1.794, 22.084], [8.774, 6.753, 19.947], [7.093, 8.453, 21.594], [9.689, 9.103, 18.72], [3.594, 4.462, 23.183], [3.585, 3.205, 21.6], [5.344, 8.418, 23.546], [1.843, 1.797, 22.084], [5.565, 5.42, 14.49], [5.346, 7.044, 22.078], [3.593, 9.711, 23.181], [1.846, 5.612, 23.612], [9.819, 6.855, 17.163], [9.027, 1.12, 20.032], [0.091, 8.452, 21.596], [6.894, 6.395, 19.38], [0.369, 10.703, 19.375], [3.18, 8.454, 19.209], [5.347, 5.61, 23.606], [0.092, 3.203, 21.602], [5.089, 7.149, 19.996], [4.629, 0.715, 17.006], [5.345, 1.795, 22.082], [8.845, 3.167, 23.554], [1.841, 8.419, 23.552], [5.344, 0.359, 23.609], [1.845, 0.361, 23.61], [3.593, 0.68, 21.79], [7.093, 3.202, 21.598], [7.511, 3.506, 13.451], [4.429, 6.219, 15.928], [6.16, 3.606, 17.707], [7.966, 6.912, 16.271], [2.659, 3.763, 16.277], [7.034, 5.587, 17.443], [5.201, 2.029, 18.346], [0.094, 9.708, 23.181], [7.095, 9.707, 23.179], [8.845, 0.357, 23.611], [5.621, 4.691, 19.419], [7.234, 0.322, 18.006], [7.978, 3.288, 18.496], [0.725, 1.404, 16.192], [3.913, 6.597, 17.904], [7.095, 0.678, 21.792], [3.778, 5.442, 19.561], [0.384, 8.646, 16.506], [8.843, 8.416, 23.549], [0.111, 6.793, 19.088], [8.255, 6.011, 14.568], [7.096, 4.461, 23.179], [2.68, 5.495, 15.395], [8.843, 5.61, 23.608], [1.528, 7.894, 17.971], [0.095, 4.459, 23.185], [1.936, 9.746, 19.959], [5.343, 3.17, 23.55], [6.797, 5.718, 11.971], [0.095, 0.676, 21.791], [0.096, 5.925, 21.792], [1.843, 3.169, 23.556], [8.846, 7.044, 22.079], [3.586, 8.455, 21.596], [9.773, 1.214, 17.635], [3.593, 5.929, 21.791], [6.018, 7.715, 15.845], [9.496, 2.042, 14.944], [8.152, 9.345, 17.896], [4.57, 4.284, 16.619], [10.28, 7.099, 12.585], [0.798, 3.28, 17.084], [6.749, 8.502, 13.363], [8.334, 1.644, 18.542], [7.724, 2.287, 14.67], [0.213, 10.346, 14.917], [1.056, 3.503, 18.842], [1.36, 1.992, 19.632], [2.325, 7.932, 13.581], [2.074, 6.697, 19.994], [5.564, 8.867, 14.615], [7.746, 0.737, 13.789], [6.715, 2.464, 16.042], [9.485, 0.447, 13.81], [3.944, 8.065, 14.322], [2.959, 1.669, 16.434], [1.58, 2.751, 14.623], [1.347, 7.927, 14.991], [2.691, 4.128, 18.463], [7.036, 5.182, 13.636], [4.155, 9.661, 18.008], [5.312, 10.432, 15.243]]}, "run_times": ["melt and quench of 2 cells with the learned potential PET-MAD, 64 runs (168 atoms): 2,081 to 5,471 s each on 4 vCPUs (AMD EPYC, Intel Xeon).", "r²SCAN relaxation, 127 runs (168 atoms): 105 to 749 s each on 16 vCPUs (AMD EPYC, Intel Xeon).", "HSE06 single point, 4 runs (168 atoms): 431 to 1,491 s each on 16 vCPUs (AMD EPYC, Intel Xeon)."]}